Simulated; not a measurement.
{"formula": "C6H8ClN3O5", "space_group": "P-1", "property": "electric field gradients and quadrupole couplings", "method": {"name": "r²SCAN+rVV10", "program": "dft", "known_error": "In our tests on 74 crystals, 83 quadrupole couplings of various elements lay typically 10% from the measured ones, and within 25% four times in five, though small ones can be far off."}, "notes": ["The gradients are for atoms at rest. Vzz is the tensor's principal value of largest size. A coupling is the size of eQVzz/h, for the isotope's tabulated quadrupole moment Q (Stone, IAEA, INDC(NDS)-0833, 2021). A site's number counts its element's sites in the structure's order.", "Our tests had no ²H, and no ¹⁴N in a molecule. Where water or a CH₃, NH₃ or NH₄ group turns, a measured coupling is an average, and can be far smaller.", "The remaining notes are on the crystal's structure and ground state.", "In a crystal of molecules, the gap in r²SCAN+rVV10 was typically 35 to 45% narrower than by G₀W₀ in our tests."], "caution": "Some of these results are doubtful; see the notes after them.", "values": {"sites": {"C1": {"Vzz_1e21_V_per_m2": 2.78, "asymmetry": 0.5}, "C2": {"Vzz_1e21_V_per_m2": -2.6, "asymmetry": 0.04}, "C3": {"Vzz_1e21_V_per_m2": 3.18, "asymmetry": 0.13}, "C4": {"Vzz_1e21_V_per_m2": -2.73, "asymmetry": 0.07}, "C5": {"Vzz_1e21_V_per_m2": 3.34, "asymmetry": 0.16}, "C6": {"Vzz_1e21_V_per_m2": 2.53, "asymmetry": 0.63}, "H1": {"Vzz_1e21_V_per_m2": 1.88, "asymmetry": 0.14, "isotope": "2H", "quadrupole_coupling_size_MHz": 0.13, "highest_NQR_line_MHz": 0.102}, "H2": {"Vzz_1e21_V_per_m2": 2.8, "asymmetry": 0.07, "isotope": "2H", "quadrupole_coupling_size_MHz": 0.194, "highest_NQR_line_MHz": 0.149}, "H3": {"Vzz_1e21_V_per_m2": 3.98, "asymmetry": 0.12, "isotope": "2H", "quadrupole_coupling_size_MHz": 0.275, "highest_NQR_line_MHz": 0.215}, "H4": {"Vzz_1e21_V_per_m2": 2.84, "asymmetry": 0.06, "isotope": "2H", "quadrupole_coupling_size_MHz": 0.197, "highest_NQR_line_MHz": 0.15}, "H5": {"Vzz_1e21_V_per_m2": 3.82, "asymmetry": 0.13, "isotope": "2H", "quadrupole_coupling_size_MHz": 0.264, "highest_NQR_line_MHz": 0.207}, "H6": {"Vzz_1e21_V_per_m2": 3.15, "asymmetry": 0.13, "isotope": "2H", "quadrupole_coupling_size_MHz": 0.218, "highest_NQR_line_MHz": 0.171}, "H7": {"Vzz_1e21_V_per_m2": 2.82, "asymmetry": 0.05, "isotope": "2H", "quadrupole_coupling_size_MHz": 0.195, "highest_NQR_line_MHz": 0.149}, "H8": {"Vzz_1e21_V_per_m2": 2.79, "asymmetry": 0.06, "isotope": "2H", "quadrupole_coupling_size_MHz": 0.193, "highest_NQR_line_MHz": 0.147}, "O1": {"Vzz_1e21_V_per_m2": -14.8, "asymmetry": 0.73, "isotope": "17O", "quadrupole_coupling_size_MHz": 9.18, "highest_NQR_line_MHz": 2.54}, "O2": {"Vzz_1e21_V_per_m2": 19.8, "asymmetry": 0.05, "isotope": "17O", "quadrupole_coupling_size_MHz": 12.3, "highest_NQR_line_MHz": 3.68}, "O3": {"Vzz_1e21_V_per_m2": 19.2, "asymmetry": 0.01, "isotope": "17O", "quadrupole_coupling_size_MHz": 11.9, "highest_NQR_line_MHz": 3.56}, "O4": {"Vzz_1e21_V_per_m2": 19.4, "asymmetry": 0.03, "isotope": "17O", "quadrupole_coupling_size_MHz": 12.0, "highest_NQR_line_MHz": 3.6}, "O5": {"Vzz_1e21_V_per_m2": 19.9, "asymmetry": 0.11, "isotope": "17O", "quadrupole_coupling_size_MHz": 12.3, "highest_NQR_line_MHz": 3.69}, "N1": {"Vzz_1e21_V_per_m2": 5.35, "asymmetry": 0.22, "isotope": "14N", "quadrupole_coupling_size_MHz": 2.65, "highest_NQR_line_MHz": 2.13}, "N2": {"Vzz_1e21_V_per_m2": -9.08, "asymmetry": 0.56, "isotope": "14N", "quadrupole_coupling_size_MHz": 4.49, "highest_NQR_line_MHz": 4.0}, "N3": {"Vzz_1e21_V_per_m2": 5.27, "asymmetry": 0.84, "isotope": "14N", "quadrupole_coupling_size_MHz": 2.61, "highest_NQR_line_MHz": 2.5}, "Cl": {"Vzz_1e21_V_per_m2": -1.12, "asymmetry": 0.45, "Vzz_axis": "at 19° to its shortest bond (to O)", "isotope": "35Cl", "quadrupole_coupling_size_MHz": 2.21, "highest_NQR_line_MHz": 1.14}}}, "structure": {"cell": {"a": 7.064, "b": 7.82, "c": 8.587, "alpha": 72.96, "beta": 77.11, "gamma": 86.51}, "sites": [["C", "2i", 0.1136, 0.4255, 0.2132], ["C", "2i", 0.1552, 0.5908, 0.0937], ["C", "2i", 0.1921, 0.2794, 0.163], ["C", "2i", 0.2705, 0.6085, 0.934], ["C", "2i", 0.306, 0.2966, 1.0011], ["C", "2i", 0.3484, 0.4602, 0.8828], ["H", "2i", 0.0109, 0.7966, 0.1969], ["H", "2i", 0.0263, 0.4152, 0.3365], ["H", "2i", 0.0439, 0.1551, 0.5652], ["H", "2i", 0.1666, 0.1469, 0.2499], ["H", "2i", 0.2481, 0.21, 0.5751], ["H", "2i", 0.3547, 0.8552, 0.7441], ["H", "2i", 0.3623, 0.1766, 0.9689], ["H", "2i", 0.4372, 0.4733, 0.7596], ["O", "2i", 0.1102, 0.2132, 0.6233], ["O", "2i", 0.1855, 0.8924, 0.5025], ["O", "2i", 0.3067, 0.6273, 0.436], ["O", "2i", 0.4438, 0.9081, 0.2678], ["O", "2i", 0.4971, 0.789, 0.5415], ["N", "2i", 0.1047, 0.7608, 0.0967], ["N", "2i", 0.1788, 0.8795, 0.9569], ["N", "2i", 0.2786, 0.7886, 0.8598], ["Cl", "2i", 0.3576, 0.8027, 0.435]], "relaxed_in": "r²SCAN+rVV10", "starting_structure": "a measured one from the Crystallography Open Database"}, "ground_state": {"method": "r²SCAN+rVV10", "program": "dft", "energy_above_hull_meV_per_atom": 575, "magnetic_order": "none"}, "notes_on_the_results": {"notes": ["By Löwdin's projections, Cl's p orbital along the axis of Vzz holds 1.00 electrons, and the two across it 1.01 each on average. These counts move charge from anions to cations, so they compare only between sites with like neighbours, and to about 0.03 electron. In our tests an imbalance of under 0.2 electron followed the gradient poorly.", "Where the asymmetry is near 1, Vzz's sign and axis say little.", "The remaining notes are on the crystal's structure and ground state.", "Its volume ends 10% smaller than in the measured structure from which it began. The calculation leaves out thermal and zero-point expansion."]}, "run_times": {"this_property": ["r²SCAN+rVV10 single point with electric field gradients (46 atoms, 96 k-points): 38 s on 16 vCPUs (Intel Xeon).", "r²SCAN+rVV10 single point (46 atoms, 96 k-points): 27 s on 16 vCPUs (AMD EPYC).", "Together these used 17 vCPU-minutes."]}}